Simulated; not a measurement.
{"material": "amorphous Si₀.₉Ba₀.₁O₁.₃₈N₀.₃₅ on GaN", "family": "amorphous insulators on GaN and silicon carbide", "design": {"channel": "GaN", "host": "Si", "guest": "Ba", "share": 0.1, "nitrogen": 0.2}, "what": "one periodic stack of amorphous Si₀.₉Ba₀.₁O₁.₃₈N₀.₃₅ and GaN(0001), with two interfaces", "formula": "Ba5Ga120H18N138O71Si42", "method": "Quenched from the melt with the learned potential PET-MAD, and partly relaxed in r²SCAN with the channel's inner planes held. The barriers use this stack's line-up, HSE06 edges for the channel, and dielectric-dependent PBE0 edges for the vibrating glass. The channel is two mirrored halves, whose backs are capped with hydrogen and face each other across a gap.", "check_against_measurements": {"summary": "Barriers for holes were compared with 18 photoemission values from three groups, mostly of simple oxides on GaN. A change of insulator within one group's values was 0.63 eV off, against 1.03 eV for predicting no change, but among the metal oxides alone it was hardly better than predicting no change. Barriers for electrons failed the same check (1.6 eV off, no better than no change), and oxynitrides, the interface's own dipole and the other properties are unchecked.", "properties": {"barrier for holes": {"bar": "missed, with an error in a change of 0.63 eV, where 0.5 was allowed and predicting no change gives 1.03", "least_change_taken_as_resolved": "0.65 eV"}}, "failed": {"barrier for electrons": "an error in a change of 1.63 eV, against a bar of 0.50 and 1.60 for predicting no change"}}, "known_limit": "Against 12 measured cases on GaN and SiC, ten of this method's conduction edges were within about 0.8 eV, as often high as low. MgO's was about 3 eV too low, and that of an oxide of Al and Ti 1.5 eV too high. So a change in the barrier for electrons between insulators was no better than predicting none.", "caveats": ["By our own rule, a cell is partly crystallised if its cations' strongest Bragg peak is over half a perfect crystal's. Glassy ones have 0.15 to 0.4 of it, and some lie between.", "The hybrid's gaps of these glasses can miss those of real films by about 2 eV either way. Silica's is 9.9 eV against a measured 8.9 (Afanas'ev and Stesmans, 2000), and MgO's barriers on GaN are 2.3 eV for holes and 0.1 for electrons, against a measured 1.2 and 2.8 (Supardan and colleagues, 2019)."], "against_photoemission": "This very pair wasn't compared. In the check's SiO₂ on GaN, the barrier for holes is within 0.1 eV of the median of 2 series of measurements (whose values span 1.2 eV). Nitrogen moves the valence edge, and this design may miss by another amount.", "quench_ps": 13.8, "partly_crystallised": false, "strongest_bragg_peak_of_the_cations": 0.167, "barriers_ev": {"electrons": 4.016, "holes": -0.039}, "r2scan_gap_at_one_k_point_ev": 0.417, "largest_force_left_ev_angstrom": 0.027, "structure_from_learned_potential": {"lattice_angstrom": [[9.567, 5.524, 0.0], [-9.567, 5.524, 0.0], [0.0, 0.0, 48.019]], "sites_fractional": [["Ga", 0.0046, 0.5035, 0.5801], ["Ga", 0.1699, 0.8359, 0.5825], ["Ga", 0.9991, 0.9963, 0.5804], ["Ga", 0.1636, 0.3232, 0.588], ["Ga", 0.3303, 0.6642, 0.5836], ["Ga", 0.3373, 0.1678, 0.5842], ["Ga", 0.5202, 0.5211, 0.5856], ["Ga", 0.6747, 0.8479, 0.5856], ["Ga", 0.4984, 0.9986, 0.5821], ["Ga", 0.6732, 0.3348, 0.5825], ["Ga", 0.8421, 0.67, 0.5853], ["Ga", 0.8387, 0.1716, 0.5856], ["N", 0.171, 0.6696, 0.5689], ["N", 0.3369, 0.0032, 0.5694], ["N", 0.1704, 0.1667, 0.5714], ["N", 0.3369, 0.496, 0.5747], ["N", 0.4993, 0.8307, 0.5718], ["N", 0.506, 0.3424, 0.5735], ["N", 0.6807, 0.6825, 0.5708], ["N", 0.8374, 0.0098, 0.5693], ["N", 0.6677, 0.164, 0.5712], ["N", 0.8364, 0.5016, 0.5692], ["N", 0.0042, 0.8304, 0.5693], ["N", 0.0082, 0.3364, 0.5715], ["Ga", 0.1675, 0.6676, 0.529], ["Ga", 0.3334, 0.0001, 0.5293], ["Ga", 0.1673, 0.1673, 0.5303], ["Ga", 0.3333, 0.4984, 0.5315], ["Ga", 0.5004, 0.8326, 0.5303], ["Ga", 0.5008, 0.335, 0.5309], ["Ga", 0.6694, 0.6695, 0.5305], ["Ga", 0.8329, 0.0011, 0.5297], ["Ga", 0.6676, 0.1662, 0.5301], ["Ga", 0.8336, 0.5011, 0.5293], ["Ga", 0.9999, 0.8317, 0.5294], ["Ga", 0.0012, 0.3326, 0.5304], ["N", 0.0, 0.5, 0.5169], ["N", 0.1667, 0.8333, 0.5169], ["N", 0.0, 0.0, 0.5169], ["N", 0.1667, 0.3333, 0.5169], ["N", 0.3333, 0.6667, 0.5169], ["N", 0.3333, 0.1667, 0.5169], ["N", 0.5, 0.5, 0.5169], ["N", 0.6667, 0.8333, 0.5169], ["N", 0.5, 0.0, 0.5169], ["N", 0.6667, 0.3333, 0.5169], ["N", 0.8333, 0.6667, 0.5169], ["N", 0.8333, 0.1667, 0.5169], ["Ga", 0.0, 0.5, 0.4761], ["Ga", 0.1667, 0.8333, 0.4761], ["Ga", 0.0, 0.0, 0.4761], ["Ga", 0.1667, 0.3333, 0.4761], ["Ga", 0.3333, 0.6667, 0.4761], ["Ga", 0.3333, 0.1667, 0.4761], ["Ga", 0.5, 0.5, 0.4761], ["Ga", 0.6667, 0.8333, 0.4761], ["Ga", 0.5, 0.0, 0.4761], ["Ga", 0.6667, 0.3333, 0.4761], ["Ga", 0.8333, 0.6667, 0.4761], ["Ga", 0.8333, 0.1667, 0.4761], ["N", 0.1667, 0.6667, 0.4628], ["N", 0.3333, 1.0, 0.4628], ["N", 0.1667, 0.1667, 0.4628], ["N", 0.3333, 0.5, 0.4628], ["N", 0.5, 0.8333, 0.4628], ["N", 0.5, 0.3333, 0.4628], ["N", 0.6667, 0.6667, 0.4628], ["N", 0.8333, 1.0, 0.4628], ["N", 0.6667, 0.1667, 0.4628], ["N", 0.8333, 0.5, 0.4628], ["N", 0.0, 0.8333, 0.4628], ["N", 1.0, 0.3333, 0.4628], ["Ga", 0.1667, 0.6667, 0.422], ["Ga", 0.3333, 1.0, 0.422], ["Ga", 0.1667, 0.1667, 0.422], ["Ga", 0.3333, 0.5, 0.422], ["Ga", 0.5, 0.8333, 0.422], ["Ga", 0.5, 0.3333, 0.422], ["Ga", 0.6667, 0.6667, 0.422], ["Ga", 0.8333, 1.0, 0.422], ["Ga", 0.6667, 0.1667, 0.422], ["Ga", 0.8333, 0.5, 0.422], ["Ga", 0.0, 0.8333, 0.422], ["Ga", 1.0, 0.3333, 0.422], ["N", 0.0, 0.5, 0.4087], ["N", 0.1667, 0.8333, 0.4087], ["N", 0.0, 0.0, 0.4087], ["N", 0.1667, 0.3333, 0.4087], ["N", 0.3333, 0.6667, 0.4087], ["N", 0.3333, 0.1667, 0.4087], ["N", 0.5, 0.5, 0.4087], ["N", 0.6667, 0.8333, 0.4087], ["N", 0.5, 0.0, 0.4087], ["N", 0.6667, 0.3333, 0.4087], ["N", 0.8333, 0.6667, 0.4087], ["N", 0.8333, 0.1667, 0.4087], ["Ga", 0.0, 0.5, 0.368], ["Ga", 0.1667, 0.8333, 0.368], ["Ga", 0.0, 0.0, 0.368], ["Ga", 0.1667, 0.3333, 0.368], ["Ga", 0.3333, 0.6667, 0.368], ["Ga", 0.3333, 0.1667, 0.368], ["Ga", 0.5, 0.5, 0.368], ["Ga", 0.6667, 0.8333, 0.368], ["Ga", 0.5, 0.0, 0.368], ["Ga", 0.6667, 0.3333, 0.368], ["Ga", 0.8333, 0.6667, 0.368], ["Ga", 0.8333, 0.1667, 0.368], ["N", 0.1667, 0.6667, 0.3546], ["N", 0.3333, 1.0, 0.3546], ["N", 0.1667, 0.1667, 0.3546], ["N", 0.3333, 0.5, 0.3546], ["N", 0.5, 0.8333, 0.3546], ["N", 0.5, 0.3333, 0.3546], ["N", 0.6667, 0.6667, 0.3546], ["N", 0.8333, 1.0, 0.3546], ["N", 0.6667, 0.1667, 0.3546], ["N", 0.8333, 0.5, 0.3546], ["N", 0.0, 0.8333, 0.3546], ["N", 1.0, 0.3333, 0.3546], ["H", 0.3333, 1.0, 0.3334], ["H", 0.1667, 0.1667, 0.3334], ["H", 0.3333, 0.5, 0.3334], ["H", 0.5, 0.8333, 0.3334], ["H", 0.6667, 0.6667, 0.3334], ["H", 0.6667, 0.1667, 0.3334], ["H", 0.8333, 0.5, 0.3334], ["H", 0.0, 0.8333, 0.3334], ["H", 1.0, 0.3333, 0.3334], ["Ga", 0.9957, 0.499, 0.9996], ["Ga", 0.1549, 0.8314, 0.0001], ["Ga", 0.9915, 0.992, 0.0002], ["Ga", 0.1572, 0.3191, 0.9984], ["Ga", 0.3293, 0.6617, 0.0047], ["Ga", 0.3273, 0.1631, 0.0021], ["Ga", 0.4908, 0.497, 0.0033], ["Ga", 0.6656, 0.8297, 0.9979], ["Ga", 0.4924, 0.9955, 0.0], ["Ga", 0.6599, 0.3292, 0.0001], ["Ga", 0.8169, 0.6579, 0.9979], ["Ga", 0.8239, 0.1607, 0.9998], ["N", 0.164, 0.6678, 0.0128], ["N", 0.3259, 0.9916, 0.0128], ["N", 0.1573, 0.1571, 0.0148], ["N", 0.317, 0.4902, 0.0144], ["N", 0.497, 0.8308, 0.0117], ["N", 0.4953, 0.3307, 0.014], ["N", 0.6605, 0.6656, 0.0149], ["N", 0.8268, 0.9967, 0.0129], ["N", 0.6567, 0.1601, 0.0139], ["N", 0.8281, 0.4966, 0.0123], ["N", 0.9883, 0.8217, 0.0133], ["N", 0.9938, 0.3297, 0.0114], ["Ga", 0.1654, 0.667, 0.0545], ["Ga", 0.3325, 0.9987, 0.0542], ["Ga", 0.1649, 0.1654, 0.0546], ["Ga", 0.3308, 0.4974, 0.0551], ["Ga", 0.5017, 0.8342, 0.0541], ["Ga", 0.5002, 0.333, 0.0545], ["Ga", 0.6674, 0.6677, 0.0545], ["Ga", 0.8326, 0.9994, 0.0537], ["Ga", 0.6659, 0.1662, 0.0542], ["Ga", 0.8325, 0.5003, 0.0535], ["Ga", 0.9979, 0.8315, 0.054], ["Ga", 0.9996, 0.3327, 0.0532], ["N", 0.0, 0.5, 0.0674], ["N", 0.1667, 0.8333, 0.0674], ["N", 0.0, 0.0, 0.0674], ["N", 0.1667, 0.3333, 0.0674], ["N", 0.3333, 0.6667, 0.0674], ["N", 0.3333, 0.1667, 0.0674], ["N", 0.5, 0.5, 0.0674], ["N", 0.6667, 0.8333, 0.0674], ["N", 0.5, 0.0, 0.0674], ["N", 0.6667, 0.3333, 0.0674], ["N", 0.8333, 0.6667, 0.0674], ["N", 0.8333, 0.1667, 0.0674], ["Ga", 0.0, 0.5, 0.1082], ["Ga", 0.1667, 0.8333, 0.1082], ["Ga", 0.0, 0.0, 0.1082], ["Ga", 0.1667, 0.3333, 0.1082], ["Ga", 0.3333, 0.6667, 0.1082], ["Ga", 0.3333, 0.1667, 0.1082], ["Ga", 0.5, 0.5, 0.1082], ["Ga", 0.6667, 0.8333, 0.1082], ["Ga", 0.5, 0.0, 0.1082], ["Ga", 0.6667, 0.3333, 0.1082], ["Ga", 0.8333, 0.6667, 0.1082], ["Ga", 0.8333, 0.1667, 0.1082], ["N", 0.1667, 0.6667, 0.1215], ["N", 0.3333, 1.0, 0.1215], ["N", 0.1667, 0.1667, 0.1215], ["N", 0.3333, 0.5, 0.1215], ["N", 0.5, 0.8333, 0.1215], ["N", 0.5, 0.3333, 0.1215], ["N", 0.6667, 0.6667, 0.1215], ["N", 0.8333, 1.0, 0.1215], ["N", 0.6667, 0.1667, 0.1215], ["N", 0.8333, 0.5, 0.1215], ["N", 0.0, 0.8333, 0.1215], ["N", 1.0, 0.3333, 0.1215], ["Ga", 0.1667, 0.6667, 0.1623], ["Ga", 0.3333, 1.0, 0.1623], ["Ga", 0.1667, 0.1667, 0.1623], ["Ga", 0.3333, 0.5, 0.1623], ["Ga", 0.5, 0.8333, 0.1623], ["Ga", 0.5, 0.3333, 0.1623], ["Ga", 0.6667, 0.6667, 0.1623], ["Ga", 0.8333, 1.0, 0.1623], ["Ga", 0.6667, 0.1667, 0.1623], ["Ga", 0.8333, 0.5, 0.1623], ["Ga", 0.0, 0.8333, 0.1623], ["Ga", 1.0, 0.3333, 0.1623], ["N", 0.0, 0.5, 0.1756], ["N", 0.1667, 0.8333, 0.1756], ["N", 0.0, 0.0, 0.1756], ["N", 0.1667, 0.3333, 0.1756], ["N", 0.3333, 0.6667, 0.1756], ["N", 0.3333, 0.1667, 0.1756], ["N", 0.5, 0.5, 0.1756], ["N", 0.6667, 0.8333, 0.1756], ["N", 0.5, 0.0, 0.1756], ["N", 0.6667, 0.3333, 0.1756], ["N", 0.8333, 0.6667, 0.1756], ["N", 0.8333, 0.1667, 0.1756], ["Ga", 0.0, 0.5, 0.2163], ["Ga", 0.1667, 0.8333, 0.2163], ["Ga", 0.0, 0.0, 0.2163], ["Ga", 0.1667, 0.3333, 0.2163], ["Ga", 0.3333, 0.6667, 0.2163], ["Ga", 0.3333, 0.1667, 0.2163], ["Ga", 0.5, 0.5, 0.2163], ["Ga", 0.6667, 0.8333, 0.2163], ["Ga", 0.5, 0.0, 0.2163], ["Ga", 0.6667, 0.3333, 0.2163], ["Ga", 0.8333, 0.6667, 0.2163], ["Ga", 0.8333, 0.1667, 0.2163], ["N", 0.1667, 0.6667, 0.2297], ["N", 0.3333, 1.0, 0.2297], ["N", 0.1667, 0.1667, 0.2297], ["N", 0.3333, 0.5, 0.2297], ["N", 0.5, 0.8333, 0.2297], ["N", 0.5, 0.3333, 0.2297], ["N", 0.6667, 0.6667, 0.2297], ["N", 0.8333, 1.0, 0.2297], ["N", 0.6667, 0.1667, 0.2297], ["N", 0.8333, 0.5, 0.2297], ["N", 0.0, 0.8333, 0.2297], ["N", 1.0, 0.3333, 0.2297], ["H", 0.3333, 1.0, 0.2509], ["H", 0.1667, 0.1667, 0.2509], ["H", 0.3333, 0.5, 0.2509], ["H", 0.5, 0.8333, 0.2509], ["H", 0.6667, 0.6667, 0.2509], ["H", 0.6667, 0.1667, 0.2509], ["H", 0.8333, 0.5, 0.2509], ["H", 0.0, 0.8333, 0.2509], ["H", 1.0, 0.3333, 0.2509], ["O", 0.9338, 0.7872, 0.7487], ["O", 0.4972, 0.839, 0.6639], ["O", 0.515, 0.9511, 0.8046], ["O", 0.4705, 0.9841, 0.624], ["O", 0.9291, 0.2414, 0.7286], ["N", 0.0614, 0.9454, 0.7025], ["Si", 0.4337, 0.2942, 0.8651], ["O", 0.2102, 0.9322, 0.7502], ["O", 0.7789, 0.1365, 0.9625], ["O", 0.121, 0.6283, 0.9131], ["O", 0.7292, 0.6641, 0.8174], ["Si", 0.96, 0.7993, 0.8801], ["O", 0.335, 0.1275, 0.6213], ["O", 0.4884, 0.4589, 0.7966], ["O", 0.5735, 0.8786, 0.7166], ["O", 0.7483, 0.6169, 0.7139], ["O", 0.5955, 0.3225, 0.8638], ["O", 0.1039, 0.813, 0.9559], ["O", 0.9491, 0.9307, 0.9644], ["Si", 0.2815, 0.6032, 0.8462], ["O", 0.3323, 0.6496, 0.6968], ["Si", 0.0979, 0.2114, 0.6587], ["O", 0.3849, 0.831, 0.7576], ["O", 0.0829, 0.3292, 0.6768], ["O", 0.9443, 0.9351, 0.6152], ["N", 0.7372, 0.4492, 0.8189], ["O", 0.4229, 0.7182, 0.8616], ["N", 0.0021, 0.7397, 0.8208], ["O", 0.6505, 0.798, 0.96], ["Si", 0.4046, 0.8979, 0.9318], ["Ba", 0.3573, 0.4979, 0.6523], ["O", 0.4963, 0.0905, 0.7572], ["Si", 0.6069, 0.5525, 0.6969], ["O", 0.8604, 0.6326, 0.8671], ["Si", 0.2211, 0.778, 0.7522], ["Ba", 0.7884, 0.0019, 0.8211], ["O", 0.9137, 0.8779, 0.8554], ["Si", 0.7913, 0.2607, 0.6452], ["O", 0.4374, 0.4276, 0.8801], ["O", 0.5044, 0.0128, 0.9569], ["Si", 0.8522, 0.4926, 0.6358], ["Si", 0.9058, 0.9261, 0.6877], ["O", 0.2679, 0.9126, 0.8105], ["N", 0.8214, 0.6188, 0.6241], ["Si", 0.1385, 0.491, 0.9016], ["O", 0.343, 0.1457, 0.8802], ["Si", 0.2966, 0.981, 0.8802], ["N", 0.8566, 0.4072, 0.6638], ["Si", 0.6158, 0.6405, 0.952], ["O", 0.309, 0.1394, 0.9653], ["Si", 0.2334, 0.2004, 0.9458], ["N", 0.7207, 0.5288, 0.7658], ["Si", 0.0621, 0.3354, 0.7113], ["O", 0.2806, 0.6406, 0.6217], ["O", 0.49, 0.8637, 0.9092], ["O", 0.728, 0.3399, 0.6195], ["Si", 0.6606, 0.2855, 0.8351], ["O", 0.2899, 0.5133, 0.9128], ["O", 0.2083, 0.3386, 0.7224], ["O", 0.3023, 0.7633, 0.9523], ["O", 0.214, 0.6693, 0.8263], ["O", 0.8291, 0.9394, 0.7153], ["N", 0.1918, 0.8334, 0.6219], ["Si", 0.5285, 0.9663, 0.77], ["O", 0.1883, 0.7542, 0.7187], ["Ba", 0.8796, 0.3921, 0.7644], ["O", 0.0748, 0.0654, 0.7571], ["Si", 0.1643, 0.1326, 0.787], ["Si", 0.8383, 0.6204, 0.8326], ["O", 0.7652, 0.2276, 0.8351], ["O", 0.1601, 0.5116, 0.8682], ["O", 0.013, 0.55, 0.6192], ["Si", 0.0257, 0.9008, 0.9389], ["Si", 0.701, 0.9005, 0.7381], ["O", 0.7442, 0.6133, 0.9616], ["Si", 0.3182, 0.9876, 0.6349], ["N", 0.4156, 0.9563, 0.8602], ["O", 0.4713, 0.5299, 0.9675], ["N", 0.6881, 0.994, 0.7637], ["O", 0.6715, 0.113, 0.6586], ["Si", 0.1792, 0.6365, 0.6983], ["O", 0.1472, 0.2633, 0.9621], ["Si", 0.229, 0.0577, 0.6896], ["Si", 0.844, 0.9408, 0.6383], ["Si", 0.0583, 0.9342, 0.7391], ["O", 0.027, 0.5464, 0.9624], ["O", 0.6585, 0.2979, 0.9625], ["N", 0.6958, 0.9284, 0.6228], ["Si", 0.3099, 0.2893, 0.709], ["O", 0.6684, 0.9515, 0.8681], ["O", 0.1545, 0.278, 0.6273], ["Si", 0.6556, 0.5188, 0.7974], ["O", 0.5593, 0.6664, 0.6904], ["Ba", 0.8542, 0.0875, 0.9094], ["O", 0.1459, 0.6591, 0.6666], ["O", 0.299, 0.9926, 0.6686], ["Ba", 0.7905, 0.4585, 0.9126], ["N", 0.9483, 0.0582, 0.6632], ["O", 0.6794, 0.7509, 0.7501], ["O", 0.3223, 0.1663, 0.7767], ["Si", 0.6601, 0.1649, 0.9488], ["O", 0.3095, 0.9419, 0.9132], ["N", 0.1319, 0.8911, 0.8668], ["Si", 0.3566, 0.0974, 0.7511], ["O", 0.8756, 0.2197, 0.6228], ["O", 0.4673, 0.4204, 0.7084], ["O", 0.9979, 0.3533, 0.9085], ["Si", 0.7101, 0.6451, 0.6436], ["Si", 0.4245, 0.9969, 0.8249], ["O", 0.1274, 0.0624, 0.9268], ["O", 0.5668, 0.5914, 0.9197], ["O", 0.6757, 0.1793, 0.9163], ["Si", 0.1451, 0.7397, 0.8074], ["Si", 0.5902, 0.9644, 0.6425], ["O", 0.5076, 0.1664, 0.821], ["Si", 0.7679, 0.6684, 0.7469], ["O", 0.5764, 0.614, 0.6225], ["N", 0.2365, 0.2092, 0.6766], ["N", 0.9319, 0.7946, 0.9135], ["Si", 0.342, 0.3883, 0.8135], ["O", 0.6316, 0.5139, 0.6656], ["O", 0.352, 0.3205, 0.9267], ["N", 0.3278, 0.1485, 0.7191], ["O", 0.3555, 0.2874, 0.8361], ["N", 0.0799, 0.031, 0.8132], ["Si", 0.1631, 0.6765, 0.6333], ["Si", 0.5067, 0.8771, 0.8744], ["Si", 0.4946, 0.7671, 0.6934], ["O", 0.2052, 0.2952, 0.7936], ["O", 0.3204, 0.5075, 0.8274], ["N", 0.1127, 0.6694, 0.7751], ["Si", 0.4084, 0.4674, 0.9109], ["Si", 0.1323, 0.6825, 0.945], ["O", 0.0816, 0.4928, 0.7139], ["Si", 0.0539, 0.9075, 0.8351], ["N", 0.7979, 0.8032, 0.6615]]}, "structure_after_r2scan": {"lattice_angstrom": [[9.567, 5.524, 0.0], [-9.567, 5.524, 0.0], [0.0, 0.0, 48.019]], "sites_fractional": [["Ga", 0.0051, 0.5043, 0.5807], ["Ga", 0.1709, 0.8368, 0.5831], ["Ga", 0.9991, 0.9966, 0.5808], ["Ga", 0.1646, 0.3242, 0.5886], ["Ga", 0.3305, 0.6648, 0.5841], ["Ga", 0.3375, 0.1681, 0.5843], ["Ga", 0.5203, 0.5218, 0.5864], ["Ga", 0.6751, 0.8487, 0.5862], ["Ga", 0.4989, 0.9994, 0.5826], ["Ga", 0.6735, 0.3352, 0.583], ["Ga", 0.8422, 0.671, 0.586], ["Ga", 0.8391, 0.1717, 0.5861], ["N", 0.1712, 0.6702, 0.5691], ["N", 0.3377, 0.0035, 0.5695], ["N", 0.1702, 0.167, 0.5716], ["N", 0.3375, 0.4971, 0.5747], ["N", 0.4996, 0.8317, 0.572], ["N", 0.5065, 0.343, 0.5735], ["N", 0.6809, 0.683, 0.5712], ["N", 0.8376, 0.0102, 0.5695], ["N", 0.6682, 0.1647, 0.5713], ["N", 0.8369, 0.5023, 0.5696], ["N", 0.0049, 0.8309, 0.5695], ["N", 0.0088, 0.3373, 0.5717], ["Ga", 0.1675, 0.6677, 0.5293], ["Ga", 0.3335, 0.0001, 0.5295], ["Ga", 0.1672, 0.1674, 0.5306], ["Ga", 0.3334, 0.4984, 0.5318], ["Ga", 0.5004, 0.8328, 0.5306], ["Ga", 0.5009, 0.3353, 0.5312], ["Ga", 0.6696, 0.6698, 0.5308], ["Ga", 0.8329, 0.0012, 0.5299], ["Ga", 0.6676, 0.1661, 0.5304], ["Ga", 0.8338, 0.5013, 0.5297], ["Ga", 0.9999, 0.8316, 0.5297], ["Ga", 0.0014, 0.3328, 0.5307], ["N", 0.0, 0.5, 0.5169], ["N", 0.1667, 0.8333, 0.5169], ["N", 0.0, 0.0, 0.5169], ["N", 0.1667, 0.3333, 0.5169], ["N", 0.3333, 0.6667, 0.5169], ["N", 0.3333, 0.1667, 0.5169], ["N", 0.5, 0.5, 0.5169], ["N", 0.6667, 0.8333, 0.5169], ["N", 0.5, 0.0, 0.5169], ["N", 0.6667, 0.3333, 0.5169], ["N", 0.8333, 0.6667, 0.5169], ["N", 0.8333, 0.1667, 0.5169], ["Ga", 0.0, 0.5, 0.4761], ["Ga", 0.1667, 0.8333, 0.4761], ["Ga", 0.0, 0.0, 0.4761], ["Ga", 0.1667, 0.3333, 0.4761], ["Ga", 0.3333, 0.6667, 0.4761], ["Ga", 0.3333, 0.1667, 0.4761], ["Ga", 0.5, 0.5, 0.4761], ["Ga", 0.6667, 0.8333, 0.4761], ["Ga", 0.5, 0.0, 0.4761], ["Ga", 0.6667, 0.3333, 0.4761], ["Ga", 0.8333, 0.6667, 0.4761], ["Ga", 0.8333, 0.1667, 0.4761], ["N", 0.1667, 0.6667, 0.4628], ["N", 0.3333, 1.0, 0.4628], ["N", 0.1667, 0.1667, 0.4628], ["N", 0.3333, 0.5, 0.4628], ["N", 0.5, 0.8333, 0.4628], ["N", 0.5, 0.3333, 0.4628], ["N", 0.6667, 0.6667, 0.4628], ["N", 0.8333, 1.0, 0.4628], ["N", 0.6667, 0.1667, 0.4628], ["N", 0.8333, 0.5, 0.4628], ["N", 0.0, 0.8333, 0.4628], ["N", 1.0, 0.3333, 0.4628], ["Ga", 0.1667, 0.6667, 0.422], ["Ga", 0.3333, 1.0, 0.422], ["Ga", 0.1667, 0.1667, 0.422], ["Ga", 0.3333, 0.5, 0.422], ["Ga", 0.5, 0.8333, 0.422], ["Ga", 0.5, 0.3333, 0.422], ["Ga", 0.6667, 0.6667, 0.422], ["Ga", 0.8333, 1.0, 0.422], ["Ga", 0.6667, 0.1667, 0.422], ["Ga", 0.8333, 0.5, 0.422], ["Ga", 0.0, 0.8333, 0.422], ["Ga", 1.0, 0.3333, 0.422], ["N", 0.0, 0.5, 0.4087], ["N", 0.1667, 0.8333, 0.4087], ["N", 0.0, 0.0, 0.4087], ["N", 0.1667, 0.3333, 0.4087], ["N", 0.3333, 0.6667, 0.4087], ["N", 0.3333, 0.1667, 0.4087], ["N", 0.5, 0.5, 0.4087], ["N", 0.6667, 0.8333, 0.4087], ["N", 0.5, 0.0, 0.4087], ["N", 0.6667, 0.3333, 0.4087], ["N", 0.8333, 0.6667, 0.4087], ["N", 0.8333, 0.1667, 0.4087], ["Ga", 0.0, 0.5, 0.368], ["Ga", 0.1667, 0.8333, 0.368], ["Ga", 0.0, 0.0, 0.368], ["Ga", 0.1667, 0.3333, 0.368], ["Ga", 0.3333, 0.6667, 0.368], ["Ga", 0.3333, 0.1667, 0.368], ["Ga", 0.5, 0.5, 0.368], ["Ga", 0.6667, 0.8333, 0.368], ["Ga", 0.5, 0.0, 0.368], ["Ga", 0.6667, 0.3333, 0.368], ["Ga", 0.8333, 0.6667, 0.368], ["Ga", 0.8333, 0.1667, 0.368], ["N", 0.1667, 0.6667, 0.3546], ["N", 0.3333, 1.0, 0.3546], ["N", 0.1667, 0.1667, 0.3546], ["N", 0.3333, 0.5, 0.3546], ["N", 0.5, 0.8333, 0.3546], ["N", 0.5, 0.3333, 0.3546], ["N", 0.6667, 0.6667, 0.3546], ["N", 0.8333, 1.0, 0.3546], ["N", 0.6667, 0.1667, 0.3546], ["N", 0.8333, 0.5, 0.3546], ["N", 0.0, 0.8333, 0.3546], ["N", 1.0, 0.3333, 0.3546], ["H", 0.3333, 1.0, 0.3334], ["H", 0.1667, 0.1667, 0.3334], ["H", 0.3333, 0.5, 0.3334], ["H", 0.5, 0.8333, 0.3334], ["H", 0.6667, 0.6667, 0.3334], ["H", 0.6667, 0.1667, 0.3334], ["H", 0.8333, 0.5, 0.3334], ["H", 0.0, 0.8333, 0.3334], ["H", 1.0, 0.3333, 0.3334], ["Ga", 0.9989, 0.5014, 0.9992], ["Ga", 0.1569, 0.8326, 0.9993], ["Ga", 0.9937, 0.9934, 0.0001], ["Ga", 0.1599, 0.321, 0.9984], ["Ga", 0.3314, 0.6636, 0.0036], ["Ga", 0.3294, 0.1647, 0.002], ["Ga", 0.4933, 0.4986, 0.0031], ["Ga", 0.6674, 0.8309, 0.9981], ["Ga", 0.495, 0.9977, 0.9993], ["Ga", 0.6629, 0.3313, 0.9998], ["Ga", 0.8192, 0.6596, 0.998], ["Ga", 0.8267, 0.1623, 0.9994], ["N", 0.1668, 0.6701, 0.013], ["N", 0.3282, 0.9933, 0.0126], ["N", 0.1594, 0.1583, 0.0148], ["N", 0.3194, 0.4924, 0.0143], ["N", 0.4988, 0.8326, 0.0118], ["N", 0.498, 0.3324, 0.0139], ["N", 0.6625, 0.6669, 0.0151], ["N", 0.8291, 0.9982, 0.013], ["N", 0.6591, 0.1615, 0.0137], ["N", 0.831, 0.4984, 0.0124], ["N", 0.9909, 0.8232, 0.0133], ["N", 0.9963, 0.3316, 0.0114], ["Ga", 0.1659, 0.6674, 0.0541], ["Ga", 0.3326, 0.9986, 0.0538], ["Ga", 0.1651, 0.1655, 0.0544], ["Ga", 0.3308, 0.4979, 0.0547], ["Ga", 0.5017, 0.8344, 0.0537], ["Ga", 0.5006, 0.3333, 0.0543], ["Ga", 0.6677, 0.6678, 0.0544], ["Ga", 0.8328, 0.9997, 0.0535], ["Ga", 0.666, 0.1662, 0.0539], ["Ga", 0.8329, 0.5006, 0.0532], ["Ga", 0.9982, 0.8316, 0.0537], ["Ga", 0.9998, 0.333, 0.0529], ["N", 0.0, 0.5, 0.0674], ["N", 0.1667, 0.8333, 0.0674], ["N", 0.0, 0.0, 0.0674], ["N", 0.1667, 0.3333, 0.0674], ["N", 0.3333, 0.6667, 0.0674], ["N", 0.3333, 0.1667, 0.0674], ["N", 0.5, 0.5, 0.0674], ["N", 0.6667, 0.8333, 0.0674], ["N", 0.5, 0.0, 0.0674], ["N", 0.6667, 0.3333, 0.0674], ["N", 0.8333, 0.6667, 0.0674], ["N", 0.8333, 0.1667, 0.0674], ["Ga", 0.0, 0.5, 0.1082], ["Ga", 0.1667, 0.8333, 0.1082], ["Ga", 0.0, 0.0, 0.1082], ["Ga", 0.1667, 0.3333, 0.1082], ["Ga", 0.3333, 0.6667, 0.1082], ["Ga", 0.3333, 0.1667, 0.1082], ["Ga", 0.5, 0.5, 0.1082], ["Ga", 0.6667, 0.8333, 0.1082], ["Ga", 0.5, 0.0, 0.1082], ["Ga", 0.6667, 0.3333, 0.1082], ["Ga", 0.8333, 0.6667, 0.1082], ["Ga", 0.8333, 0.1667, 0.1082], ["N", 0.1667, 0.6667, 0.1215], ["N", 0.3333, 1.0, 0.1215], ["N", 0.1667, 0.1667, 0.1215], ["N", 0.3333, 0.5, 0.1215], ["N", 0.5, 0.8333, 0.1215], ["N", 0.5, 0.3333, 0.1215], ["N", 0.6667, 0.6667, 0.1215], ["N", 0.8333, 1.0, 0.1215], ["N", 0.6667, 0.1667, 0.1215], ["N", 0.8333, 0.5, 0.1215], ["N", 0.0, 0.8333, 0.1215], ["N", 1.0, 0.3333, 0.1215], ["Ga", 0.1667, 0.6667, 0.1623], ["Ga", 0.3333, 1.0, 0.1623], ["Ga", 0.1667, 0.1667, 0.1623], ["Ga", 0.3333, 0.5, 0.1623], ["Ga", 0.5, 0.8333, 0.1623], ["Ga", 0.5, 0.3333, 0.1623], ["Ga", 0.6667, 0.6667, 0.1623], ["Ga", 0.8333, 1.0, 0.1623], ["Ga", 0.6667, 0.1667, 0.1623], ["Ga", 0.8333, 0.5, 0.1623], ["Ga", 0.0, 0.8333, 0.1623], ["Ga", 1.0, 0.3333, 0.1623], ["N", 0.0, 0.5, 0.1756], ["N", 0.1667, 0.8333, 0.1756], ["N", 0.0, 0.0, 0.1756], ["N", 0.1667, 0.3333, 0.1756], ["N", 0.3333, 0.6667, 0.1756], ["N", 0.3333, 0.1667, 0.1756], ["N", 0.5, 0.5, 0.1756], ["N", 0.6667, 0.8333, 0.1756], ["N", 0.5, 0.0, 0.1756], ["N", 0.6667, 0.3333, 0.1756], ["N", 0.8333, 0.6667, 0.1756], ["N", 0.8333, 0.1667, 0.1756], ["Ga", 0.0, 0.5, 0.2163], ["Ga", 0.1667, 0.8333, 0.2163], ["Ga", 0.0, 0.0, 0.2163], ["Ga", 0.1667, 0.3333, 0.2163], ["Ga", 0.3333, 0.6667, 0.2163], ["Ga", 0.3333, 0.1667, 0.2163], ["Ga", 0.5, 0.5, 0.2163], ["Ga", 0.6667, 0.8333, 0.2163], ["Ga", 0.5, 0.0, 0.2163], ["Ga", 0.6667, 0.3333, 0.2163], ["Ga", 0.8333, 0.6667, 0.2163], ["Ga", 0.8333, 0.1667, 0.2163], ["N", 0.1667, 0.6667, 0.2297], ["N", 0.3333, 1.0, 0.2297], ["N", 0.1667, 0.1667, 0.2297], ["N", 0.3333, 0.5, 0.2297], ["N", 0.5, 0.8333, 0.2297], ["N", 0.5, 0.3333, 0.2297], ["N", 0.6667, 0.6667, 0.2297], ["N", 0.8333, 1.0, 0.2297], ["N", 0.6667, 0.1667, 0.2297], ["N", 0.8333, 0.5, 0.2297], ["N", 0.0, 0.8333, 0.2297], ["N", 1.0, 0.3333, 0.2297], ["H", 0.3333, 1.0, 0.2509], ["H", 0.1667, 0.1667, 0.2509], ["H", 0.3333, 0.5, 0.2509], ["H", 0.5, 0.8333, 0.2509], ["H", 0.6667, 0.6667, 0.2509], ["H", 0.6667, 0.1667, 0.2509], ["H", 0.8333, 0.5, 0.2509], ["H", 0.0, 0.8333, 0.2509], ["H", 1.0, 0.3333, 0.2509], ["O", 0.9387, 0.7967, 0.7493], ["O", 0.4976, 0.8412, 0.6642], ["O", 0.5234, 0.9621, 0.805], ["O", 0.472, 0.9868, 0.6243], ["O", 0.9349, 0.2455, 0.7296], ["N", 0.066, 0.9511, 0.703], ["Si", 0.4385, 0.3062, 0.8646], ["O", 0.2155, 0.9397, 0.7508], ["O", 0.7862, 0.1418, 0.9621], ["O", 0.1295, 0.6373, 0.9128], ["O", 0.7362, 0.6762, 0.8174], ["Si", 0.9677, 0.808, 0.8803], ["O", 0.3369, 0.1287, 0.6213], ["O", 0.4962, 0.4722, 0.7963], ["O", 0.5787, 0.8874, 0.7166], ["O", 0.755, 0.6286, 0.7138], ["O", 0.6015, 0.3383, 0.8638], ["O", 0.1099, 0.818, 0.9564], ["O", 0.954, 0.9335, 0.9644], ["Si", 0.2842, 0.61, 0.8465], ["O", 0.3352, 0.6563, 0.698], ["Si", 0.1017, 0.2155, 0.6592], ["O", 0.3921, 0.8403, 0.7579], ["O", 0.0845, 0.3324, 0.6771], ["O", 0.9406, 0.9308, 0.6151], ["N", 0.7454, 0.4611, 0.8187], ["O", 0.423, 0.7234, 0.8628], ["N", 0.0088, 0.7553, 0.8207], ["O", 0.6534, 0.8003, 0.9605], ["Si", 0.412, 0.9067, 0.9315], ["Ba", 0.357, 0.5052, 0.6542], ["O", 0.5023, 0.0998, 0.7579], ["Si", 0.611, 0.5586, 0.6977], ["O", 0.8686, 0.6425, 0.8668], ["Si", 0.2279, 0.7867, 0.7531], ["Ba", 0.7924, 0.0038, 0.8204], ["O", 0.9205, 0.8897, 0.8567], ["Si", 0.7917, 0.2621, 0.6456], ["O", 0.4365, 0.4362, 0.8799], ["O", 0.512, 0.0196, 0.957], ["Si", 0.8518, 0.4933, 0.6363], ["Si", 0.9101, 0.9297, 0.6881], ["O", 0.2766, 0.9248, 0.8112], ["N", 0.8208, 0.6194, 0.6246], ["Si", 0.144, 0.4969, 0.9019], ["O", 0.3509, 0.1573, 0.8799], ["Si", 0.3048, 0.9924, 0.8802], ["N", 0.8573, 0.4084, 0.664], ["Si", 0.6199, 0.6438, 0.952], ["O", 0.3167, 0.1464, 0.9651], ["Si", 0.2393, 0.2054, 0.9455], ["N", 0.7274, 0.5395, 0.7659], ["Si", 0.0658, 0.3403, 0.712], ["O", 0.2806, 0.6432, 0.6219], ["O", 0.4983, 0.8731, 0.9092], ["O", 0.7265, 0.3403, 0.62], ["Si", 0.6685, 0.2989, 0.8356], ["O", 0.2935, 0.5203, 0.9144], ["O", 0.2154, 0.349, 0.7224], ["O", 0.3099, 0.7721, 0.9523], ["O", 0.2118, 0.6789, 0.8289], ["O", 0.8328, 0.946, 0.7151], ["N", 0.1928, 0.836, 0.6225], ["Si", 0.5356, 0.976, 0.7704], ["O", 0.1912, 0.7601, 0.7196], ["Ba", 0.888, 0.4111, 0.7655], ["O", 0.0811, 0.0742, 0.7576], ["Si", 0.1703, 0.1428, 0.7876], ["Si", 0.8464, 0.6327, 0.8323], ["O", 0.7723, 0.2408, 0.8379], ["O", 0.1667, 0.5091, 0.8686], ["O", 0.0136, 0.5529, 0.6196], ["Si", 0.0306, 0.9051, 0.9388], ["Si", 0.7065, 0.91, 0.7383], ["O", 0.7471, 0.616, 0.962], ["Si", 0.32, 0.9904, 0.6355], ["N", 0.4243, 0.9676, 0.8606], ["O", 0.475, 0.5335, 0.9676], ["N", 0.6947, 0.0028, 0.764], ["O", 0.673, 0.1147, 0.6591], ["Si", 0.1817, 0.6424, 0.6993], ["O", 0.1532, 0.2667, 0.9623], ["Si", 0.2334, 0.0637, 0.6903], ["Si", 0.8456, 0.9426, 0.6387], ["Si", 0.0644, 0.9426, 0.7398], ["O", 0.0383, 0.5535, 0.9625], ["O", 0.6671, 0.3035, 0.9624], ["N", 0.6969, 0.9312, 0.6231], ["Si", 0.3154, 0.2959, 0.7097], ["O", 0.6723, 0.9546, 0.8675], ["O", 0.1578, 0.2827, 0.6276], ["Si", 0.6629, 0.5309, 0.7975], ["O", 0.5603, 0.6703, 0.6906], ["Ba", 0.8585, 0.094, 0.9062], ["O", 0.1482, 0.662, 0.6672], ["O", 0.3038, 0.9983, 0.6691], ["Ba", 0.7975, 0.4614, 0.9102], ["N", 0.9534, 0.0605, 0.663], ["O", 0.6831, 0.7593, 0.7499], ["O", 0.3273, 0.1728, 0.7775], ["Si", 0.6681, 0.1707, 0.9483], ["O", 0.3176, 0.9528, 0.9134], ["N", 0.1392, 0.9033, 0.8674], ["Si", 0.3617, 0.1048, 0.7519], ["O", 0.876, 0.2217, 0.623], ["O", 0.4734, 0.4268, 0.7098], ["O", 0.0014, 0.3628, 0.9096], ["Si", 0.7103, 0.6468, 0.6442], ["Si", 0.4341, 0.0092, 0.8253], ["O", 0.1324, 0.0668, 0.9269], ["O", 0.5708, 0.5966, 0.9198], ["O", 0.6808, 0.1836, 0.9159], ["Si", 0.1522, 0.7527, 0.8083], ["Si", 0.5913, 0.9664, 0.643], ["O", 0.5161, 0.1788, 0.8214], ["Si", 0.773, 0.6782, 0.7471], ["O", 0.5753, 0.6129, 0.623], ["N", 0.2409, 0.2149, 0.6772], ["N", 0.9374, 0.7958, 0.9139], ["Si", 0.3492, 0.4019, 0.8128], ["O", 0.6336, 0.5168, 0.6664], ["O", 0.3571, 0.3266, 0.9266], ["N", 0.3318, 0.1545, 0.7196], ["O", 0.3616, 0.3008, 0.8357], ["N", 0.0844, 0.046, 0.8143], ["Si", 0.1636, 0.679, 0.634], ["Si", 0.5112, 0.8841, 0.8742], ["Si", 0.4977, 0.7727, 0.6942], ["O", 0.2138, 0.3071, 0.7929], ["O", 0.3257, 0.5215, 0.8261], ["N", 0.1214, 0.6794, 0.7763], ["Si", 0.4116, 0.4744, 0.911], ["Si", 0.1399, 0.6893, 0.9446], ["O", 0.0832, 0.4973, 0.7142], ["Si", 0.0602, 0.921, 0.8358], ["N", 0.7988, 0.8057, 0.6618]]}, "definitions": "The barrier for holes is the channel's valence edge less the insulator's, and that for electrons is the insulator's conduction edge less the channel's. By our own rule, the glass's valence edge passes over one filled level for every 20 anions, which in oxides usually puts it 0.2 to 0.7 eV under the highest, and with nitrogen can put it further. Its conduction edge passes over up to as many empty levels that are spread over fewer than ten atoms.", "run_times": ["r²SCAN and HSE06 on the channel's crystal (4 atoms): 11 s on 16 vCPUs (Intel Xeon).", "melt, quench and vibrations of the glass with PET-MAD, 6 runs (112 atoms): 2,120 to 2,787 s each on 4 vCPUs (AMD EPYC).", "r²SCAN relaxation of the glass in the DFT code, 6 runs (112 atoms): 194 to 450 s each on 16 vCPUs (Intel Xeon).", "levels of the glass in the DFT code, once with HSE06 and twice with dielectric-dependent PBE0, 6 runs (112 atoms): 291 to 710 s each on 16 vCPUs (Intel Xeon).", "melt and quench of the insulator on the channel with PET-MAD, 10 runs (304 atoms): 687 to 2,940 s each on 16 vCPUs (AMD EPYC, Intel Xeon).", "r²SCAN relaxation of the stack in the DFT code, 10 runs (394 atoms): 501 to 1,030 s each on 16 vCPUs (Intel Xeon)."]}